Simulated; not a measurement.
{"formula": "ZrMn6Ge6", "space_group": "P6/mmm", "property": "optical response and colour of a metal", "method": {"name": "r²SCAN", "program": "dft", "known_error": "In our tests on 21 metals, its reflectance near 633 nm missed the measured one by 4 percentage points in the median, but by 19 to 28 in copper, TiN and AuAl₂, and in an earlier test by 38 in VN."}, "notes": ["The spectrum is that of independent particles, without local fields or spin–orbit coupling. The free electrons' damping isn't calculated, but taken as 0.1 eV. The transitions between bands are smeared by 0.1 eV, and their lifetimes, which would smooth peaks and dips, are left out.", "A reflectance is a flat surface's at normal incidence, and the colour is that of its mirror reflection in daylight. They and ε are means over polarisations. The film is free-standing and has that mean ε, and the sunlight is AM1.5G. The sphere is far smaller than the wavelength, and a value for a range is a mean over photon energy.", "These are the figures of the magnetic order that is given, and can change much with that order. The plasma energy and colour can be far off if the moments are false.", "The lowest plasmon is taken as the first energy at which ε₁ rises through zero with an ε₂ under 2, or under 5 if that zero is sharp. The strongest peak of energy loss can lie far higher. Over 8 eV ε₁ often grazes zero, so the plasmon can be many eV wide, and another zero could have counted. Its energy hasn't been tested against measurement.", "The remaining notes are on the crystal's structure and ground state.", "r²SCAN can give a metal moments that are too large, or that the real one lacks, and can choose the wrong order."], "structure": {"cell": {"a": 5.104, "c": 8.147}, "sites": [["Zr", "1a", 0, 0, 0], ["Mn", "6i", 0.5, 0, 0.2499], ["Ge", "2c", "1/3", "2/3", 0], ["Ge", "2d", "1/3", "2/3", 0.5], ["Ge", "2e", 0, 0, 0.3393]], "relaxed_in": "r²SCAN", "starting_structure": "a measured one from the Crystallography Open Database"}, "values": {"unscreened_plasma_energy_of_free_electrons_eV": 1.63, "least_unscreened_plasma_energy_over_polarisations_eV": 1.47, "polarisation_of_plasmon_and_onset": "along c", "lowest_plasmon_eV": 19.16, "interband_onset_eV": null, "reflectance_percent": {"450 nm": 49, "550 nm": 48, "633 nm": 54, "650 nm": 55}, "permittivity_at_633_nm": {"ε1": 2.6, "ε2": 23}, "interband_ε2": {"0.5 eV": 41, "0.75 eV": 38, "1 eV": 35, "1.25 eV": 36, "1.5 eV": 34, "2 eV": 23, "3 eV": 17, "5 eV": 13}, "colour_CIELAB": {"L*": 76, "a*": 4, "b*": 1, "C*": 4}, "sunlight_absorbed_by_an_opaque_piece_percent": 45, "daylight_through_a_10_nm_film_percent": 23, "width_of_hyperbolic_range_eV": 0.0, "absorption_of_a_small_sphere_in_water_um2_per_um3": {"400 to 700 nm": 12, "700 to 1350 nm": 3.6}, "mean_interband_ε2_from_800_to_2500_nm": 37}, "ground_state": {"method": "r²SCAN", "program": "dft", "energy_above_hull_meV_per_atom": 4, "magnetic_order": "antiferromagnetic"}, "notes_on_the_results": {"notes": ["The free electrons' plasma energy is 1.63 eV (1.5 across c and 1.9 along c). The plasmon is given for light polarised along c, where the crystal conducts best. That polarisation's ε₁ first rises through zero at 0.24 eV, but with an ε₂ of 100 that is too damped to count as a plasmon. The lowest zero that is sharp, or has little loss, is the plasmon at 19.16 eV.", "For light polarised along c, the ε₂ of the transitions between bands is already over 1 at 0.3 eV, the lowest energy that is looked at, so no onset is given. A clear window, in which it stays under 1 just above the plasmon, is looked for only where the plasmon lies under 5 eV.", "The absorption of a small sphere of it in water has no strong, clear peak between 0.5 and 5 eV, but rises to 37 μm² per μm³ by 5 eV. The sphere's plasmon needs ε₁ near −3.5 and a small ε₂.", "From 5.18 eV to 5.55 eV, ε₁ is negative for one polarisation and positive for another, and that is the widest of several such stretches. But to count as hyperbolic it has to be larger in size than ε₂ in both, and no such range is 0.05 eV wide. Within that stretch it comes nearest at 5.32 eV, where ε is −1.7 + 13i across c and 0.50 + 12i along c."]}, "run_times": {"this_property": ["r²SCAN single point with independent-particle optics (26 atoms, 300 k-points, 183 empty bands, spin-polarised): 4.1 h on 16 vCPUs (AMD EPYC)."]}}